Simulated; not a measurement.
{"reaction": "Ti(allyl)Cl3 → TiCl3 + allyl", "what": "Loss of allyl from (allyl)trichlorotitanium as a radical, in the gas", "ligands": {"allyl": "allyl"}, "about": "Each species is calculated as one uncharged molecule in vacuum, in its lowest form found, whatever its form in a real solid, liquid or vapour. Molecules are chosen to fill series, and some have never been made.", "series": ["Loss of allyl from M(allyl)Cl3 as a radical, in the gas", "Loss of X from TiCl3X as a radical, in the gas"], "method": {"program": "The DFT code, in Gaussian basis sets, with all electrons and scalar relativity (X2C).", "structures": "Shapes, conformers and spins were searched with the learned potential OrbMol-v2. The lowest few of each spin were then relaxed in PBE0-D3(BJ), which also gave the harmonic vibrations. That used x2c-TZVPPall on C and H, and the energies' basis on other atoms.", "energies": "Single points on those structures, each with a search for lower electronic states, in x2c-TZVPPall (quadruple zeta from K on) with added diffuse functions, and with no counterpoise correction. Open shells are unrestricted, and so is a singlet where that lowers it. Each species has the spin that is lowest in ωB97M-V, which is the main method. ωB97M(2) is a double hybrid. Its second-order term can fail badly for a partly filled d shell, above all in the first row.", "CCSD(T)": "On restricted Hartree–Fock orbitals, in x2c-TZVPPall, plus MP2's change on going to x2c-QZVPPall with added diffuse functions. Hf to Hg instead have cc-pwCVTZ-PP and cc-pwCVQZ-PP, with core potentials. The valence is correlated, with any shells just under it, and the rest is frozen. It isn't extrapolated to a complete basis. Where CCSD(T)'s reference wasn't Hartree–Fock's lowest determinant, both runs of MP2 kept that reference, by maximum overlap. ", "thermal_terms": "An ideal gas at 1 bar, of rigid rotors with PBE0-D3(BJ)'s unscaled harmonic vibrations. The entropy of modes under about 100 cm⁻¹ is damped by Grimme's formula. Only one conformer counts, so entropies and free energies of floppy molecules are rough. All the methods share these terms, and the spin–orbit shift.", "charges_and_bond_orders": "Intrinsic charges and spin populations come from the DFT code's own form of intrinsic atomic orbitals, and bond orders are Wiberg–Mayer indices in similar orbitals.", "spin_orbit_coupling": "Only degenerate radicals' first-order lowering is counted, from their PBE0 orbitals, or for a free atom from the DFT code's built-in PBE atom."}, "check_against_measurements": "This reaction counts as unchecked, as the check had too few cases like it. On 30 measured transition metals' bond enthalpies (nearly all to F, Cl or methyl, and none of them to Zr or Hf), ωB97M-V is off by a mean of 18 kJ/mol (4.8%), and passes the marks that were set beforehand.", "check_of_the_search": "Of 139 random reactions that were searched again, with 2.5 times the effort and other random starts, 0 of 263 species and 2 of 32 saddles came out over 4 kJ/mol lower. The largest fall in a barrier was 41 kJ/mol (13%). The reaction enthalpies moved by a mean of 0.1 kJ/mol (0.04%). That leaves out 1 whose repeat hadn't ended.", "doubts": ["Some of these results are doubtful; see the notes after them."], "products_less_reactants": {"enthalpy_at_298_K_kJ_per_mol": {"ωB97M-V": 158.4, "PBE0-D3(BJ)": 166.5, "r²SCAN-D4": 179.1, "ωB97M(2)": 187.5, "CCSD(T)": 189.4}, "agreement": "The 5 values agree on its sign. They span 31 kJ/mol, or 20% of ωB97M-V's.", "its_parts_kJ_per_mol": {"ωB97M-V electronic energy": 168.2, "spin–orbit shift": 0.0, "PBE0-D3(BJ) zero-point energy": -11.6, "heating to 298 K": 1.8}, "PBE0-D3(BJ)_entropy_at_298_K_J_per_mol_K": 171, "ωB97M-V_Gibbs_energy_at_1_bar_kJ_per_mol": {"298 K": 107, "500 K": 72, "700 K": 38}, "D3(BJ)_dispersion's_part_of_PBE0's_value_kJ_per_mol": 18.5}, "the_broken_bond_in_PBE0-D3(BJ)": {"ligand": "allyl", "binds": "by 3 of its 3 possible donor atoms", "distances_Å": {"Ti–C": [2.168, 2.337, 2.451]}, "sum_of_those_bonds'_orders": 1.16, "ligand's_intrinsic_charge_e": -0.15, "ligand's_Bader_charge_e": -0.26, "electronic_energy_to_part_the_unrelaxed_fragments_kJ_per_mol": 240, "their_relaxation_afterwards_kJ_per_mol": {"the rest": -38, "the ligand": -25}}, "ceilings_on_the_rate": {"method": "A rough ceiling, as no path was searched: the equilibrium constant, times the rate at which the two products would rejoin if every collision of hard spheres 5 Å across did so, and at most kT/h. A barrier to rejoining, a change of spin or the need to line up makes the real rate lower, perhaps by powers of ten. It's the forward rate alone, in the high-pressure limit, so a small molecule at a reactor's pressure can be far slower, and a surface far faster. The rates aren't checked against measurements, and an error of 10 kJ/mol changes one 8-fold at 300 °C. The methods share their entropies, whose error can be tenfold too, and isn't in the spread.", "200 °C": {"log10_of_the_rate_per_s": {"ωB97M-V": 1.4, "PBE0-D3(BJ)": 0.5, "r²SCAN-D4": -0.9, "ωB97M(2)": -1.9, "CCSD(T)": -2.1}, "spread_across_methods_in_powers_of_ten": 3.4, "in_ωB97M-V": {"set_by": "the products' parting", "ΔH_kJ_per_mol": 157, "log10_of_the_prefactor_of_exp(−ΔH/RT)_per_s": 18.7}}, "300 °C": {"log10_of_the_rate_per_s": {"ωB97M-V": 4.4, "PBE0-D3(BJ)": 3.6, "r²SCAN-D4": 2.5, "ωB97M(2)": 1.7, "CCSD(T)": 1.5}, "spread_across_methods_in_powers_of_ten": 2.8, "in_ωB97M-V": {"set_by": "the products' parting", "ΔH_kJ_per_mol": 156, "log10_of_the_prefactor_of_exp(−ΔH/RT)_per_s": 18.5}}, "400 °C": {"log10_of_the_rate_per_s": {"ωB97M-V": 6.5, "PBE0-D3(BJ)": 5.8, "r²SCAN-D4": 4.9, "ωB97M(2)": 4.2, "CCSD(T)": 4.1}, "spread_across_methods_in_powers_of_ten": 2.4, "in_ωB97M-V": {"set_by": "the products' parting", "ΔH_kJ_per_mol": 154, "log10_of_the_prefactor_of_exp(−ΔH/RT)_per_s": 18.4}}}, "species": [{"species": "Ti(allyl)Cl3", "name": "(allyl)trichlorotitanium", "formula": "C3H5Cl3Ti", "spin": "singlet", "starts_relaxed": {"by the learned potential": 24, "by DFT, until clearly higher": 1}, "in_PBE0-D3(BJ)": {"bonds_to_the_centre": [{"ligand": "allyl", "count": 1, "binds": "by 3 of its 3 possible donor atoms", "distances_Å": {"Ti–C": [2.168, 2.337, 2.451]}, "sum_of_those_bonds'_orders": 1.16, "ligand's_intrinsic_charge_e": -0.15}, {"ligand": "Cl", "count": 2, "distances_Å": {"Ti–Cl": 2.199}, "bond_order": 1.0, "relaxed_force_constant_N_per_m": 217, "ligand's_intrinsic_charge_e": -0.36}, {"ligand": "Cl", "count": 1, "distances_Å": {"Ti–Cl": 2.211}, "bond_order": 0.96, "relaxed_force_constant_N_per_m": 186, "ligand's_intrinsic_charge_e": -0.36}], "angles_degrees": {"Cl–Ti–Cl": [104, 116], "Cl–Ti–allyl": [103, 109, 122]}, "centre's_charge_e": {"intrinsic": 1.22, "Bader": 1.98}, "dipole_moment_D": 3.78, "highest_filled_level_eV": -7.38, "orbital_gap_eV": 4.14, "zero_point_energy_kJ_per_mol": 195.3, "entropy_at_298_K_J_per_mol_K": 420, "strongest_harmonic_infrared_bands_[cm⁻¹,km/mol]": [[426, 105], [467, 59], [494, 117], [925, 68], [1604, 20]], "atoms_Å": "Ti 0.000 0.000 0.000; C -1.109 2.052 -0.752; C -0.999 1.148 -1.774; C 0.229 0.531 -2.089; H -0.256 2.640 -0.432; H -2.076 2.336 -0.361; H -1.908 0.671 -2.133; H 0.282 -0.240 -2.844; H 1.150 1.100 -1.942; Cl 1.196 1.181 1.417; Cl 1.232 -1.794 -0.387; Cl -1.881 -0.821 0.782"}}, {"species": "TiCl3", "name": "titanium trichloride", "formula": "Cl3Ti", "spin": "doublet", "⟨S²⟩_in_ωB97M-V": 0.753, "starts_relaxed": {"by the learned potential": 16, "by DFT, until clearly higher": 5}, "in_PBE0-D3(BJ)": {"bonds_to_the_centre": [{"ligand": "Cl", "count": 3, "distances_Å": {"Ti–Cl": 2.19}, "bond_order": 0.99, "relaxed_force_constant_N_per_m": 248, "ligand's_intrinsic_charge_e": -0.4}], "angles_degrees": {"Cl–Ti–Cl": [120]}, "centre's_charge_e": {"intrinsic": 1.18, "Bader": 1.81}, "centre's_intrinsic_spin_population": 1.08, "dipole_moment_D": 0.0, "highest_filled_level_eV": -7.67, "orbital_gap_eV": 4.49, "zero_point_energy_kJ_per_mol": 9.9, "entropy_at_298_K_J_per_mol_K": 333, "strongest_harmonic_infrared_bands_[cm⁻¹,km/mol]": [[503, 340]], "atoms_Å": "Ti 0.000 0.000 0.000; Cl 0.498 -2.129 0.122; Cl -1.982 0.623 -0.694; Cl 1.484 1.506 0.572"}}, {"species": "allyl", "name": "allyl radical", "formula": "C3H5", "smiles": "[CH2]C=C", "spin": "doublet", "⟨S²⟩_in_ωB97M-V": 0.783}], "notes_on_the_results": {"doubts": ["ωB97M-V's reaction energy is 31 kJ/mol below CCSD(T)'s 199 (both electronic), so the main value is unsure.", "The DFT code warned of allyl in CCSD(T) (reference not lowest), so that method's value is less sure."]}, "run_times": ["search over shapes, conformers and spins, with the learned potential OrbMol-v2, 3 runs (4 to 12 atoms): 17 to 77 s each on 4 vCPUs (AMD EPYC).", "PBE0-D3(BJ) relaxations and vibrations, in the DFT code (12 atoms): 182 s on 8 vCPUs (AMD EPYC).", "single points in four functionals, with PBE0's charges and bond orders, in the DFT code (12 atoms): 203 s on 8 vCPUs (AMD EPYC).", "PBE0-D3(BJ) relaxations and vibrations, in the DFT code, 2 runs (4 to 8 atoms): 36 to 280 s each on 4 vCPUs (AMD EPYC).", "single points in four functionals, with PBE0's charges and bond orders, in the DFT code, 2 runs (4 to 8 atoms): 14 to 59 s each on 4 vCPUs (AMD EPYC).", "CCSD(T) in a triple-zeta basis, and MP2 in a quadruple-zeta one, in the DFT code (12 atoms): 182 s on 16 vCPUs (AMD EPYC).", "CCSD(T) in a triple-zeta basis, and MP2 in a quadruple-zeta one, in the DFT code, 3 runs (4 to 8 atoms): 27 to 104 s each on 8 vCPUs (AMD EPYC).", "PBE0-D3(BJ) single points of the two unrelaxed fragments, in the DFT code (4 atoms): 14 s on 4 vCPUs (AMD EPYC)."]}